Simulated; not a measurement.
{"formula": "TiPd6Cu5", "space_group": "Cmmm", "property": "electric field gradients and quadrupole couplings", "method": {"name": "r²SCAN", "program": "our DFT code", "known_error": "In our tests on 74 crystals, 83 quadrupole couplings of various elements lay typically 10% from the measured ones, and within 25% four times in five, though small ones can be far off."}, "notes": ["The gradients are for atoms at rest. Vzz is the tensor's principal value of largest size. A coupling is the size of eQVzz/h, for the isotope's tabulated quadrupole moment Q (Stone, IAEA, INDC(NDS)-0833, 2021). A site's number counts its element's sites in the structure's order."], "caution": "Some of these results are doubtful; see the notes after them.", "values": {"sites": {"Ti": {"Vzz_1e21_V_per_m2": 0.85, "asymmetry": 0.38, "isotope": "49Ti", "quadrupole_coupling_size_MHz": 5.06, "highest_NQR_line_MHz": 1.07}, "Pd1": {"Vzz_1e21_V_per_m2": -7.31, "asymmetry": 0.56, "isotope": "105Pd", "quadrupole_coupling_size_MHz": 117, "highest_NQR_line_MHz": 33.2}, "Pd2": {"Vzz_1e21_V_per_m2": 7.0, "asymmetry": 0.31, "isotope": "105Pd", "quadrupole_coupling_size_MHz": 112, "highest_NQR_line_MHz": 32.9}, "Cu1": {"Vzz_1e21_V_per_m2": -0.54, "asymmetry": 0.8, "Vzz_axis": "along b", "isotope": "63Cu", "quadrupole_coupling_size_MHz": 2.86, "highest_NQR_line_MHz": 1.58}, "Cu2": {"Vzz_1e21_V_per_m2": -1.74, "asymmetry": 0.22, "Vzz_axis": "along c", "isotope": "63Cu", "quadrupole_coupling_size_MHz": 9.27, "highest_NQR_line_MHz": 4.67}, "Cu3": {"Vzz_1e21_V_per_m2": 1.0, "asymmetry": 0.82, "Vzz_axis": "along b", "isotope": "63Cu", "quadrupole_coupling_size_MHz": 5.33, "highest_NQR_line_MHz": 2.95}}}, "structure": {"cell": {"a": 3.991, "b": 11.912, "c": 6.821}, "sites": [["Ti", "2a", 0, 0, 0], ["Pd", "4l", 0, 0.5, 0.246], ["Pd", "8n", 0, 0.1663, 0.2513], ["Cu", "2d", 0, 0, 0.5], ["Cu", "4i", 0, 0.3301, 0], ["Cu", "4j", 0, 0.3361, 0.5]], "relaxed_in": "r²SCAN", "starting_structure": "a calculated one from the Open Quantum Materials Database"}, "ground_state": {"method": "r²SCAN", "program": "our DFT code", "energy_above_hull_meV_per_atom": 0, "magnetic_order": "none"}, "notes_on_the_results": {"notes": ["At Cu1, a coarser mesh of k-points changes the gradient by 7%.", "By Löwdin's projections, Cu1's d orbitals hold 9.78 electrons, and dxy + dx²−y² − (dxz + dyz)/2 − dz² is +0.01, with z along the axis of Vzz; Cu2's d orbitals hold 9.75 electrons, and dxy + dx²−y² − (dxz + dyz)/2 − dz² is −0.02, with z along the axis of Vzz; Cu3's d orbitals hold 9.79 electrons, and dxy + dx²−y² − (dxz + dyz)/2 − dz² is −0.01, with z along the axis of Vzz. These counts move charge from anions to cations, so they compare only between sites with like neighbours, and to about 0.03 electron. A positive imbalance makes Vzz more positive, but uneven p orbitals, which aren't counted, often outweigh it.", "The gradient at Pd1 and Pd2 is what is left of large parts that cancel. In our repeats of gradients over 0.3 × 10²¹ V/m² that passed our other checks, our DFT code's and VASP's sizes differed by over a quarter at 3 of 36 sites of Pd and 12 of 55 of Pt.", "At Ti, Pd1 and Pd2, a coarser mesh of k-points may change the gradient by up to a quarter, or by 0.04 × 10²¹ V/m² where it is small.", "Where the asymmetry is near 1, Vzz's sign and axis say little."]}, "run_times": {"this_property": ["Our DFT code, r²SCAN single point with electric field gradients (12 atoms, 1,120 k-points): 22 s on 16 vCPUs (AMD EPYC).", "Our DFT code, r²SCAN single point with electric field gradients (12 atoms, 540 k-points): 62 s on 4 vCPUs (Intel Xeon).", "Our DFT code, r²SCAN single point (12 atoms, 540 k-points): 77 s on 4 vCPUs (Intel Xeon).", "Together these used 15 vCPU-minutes."]}}